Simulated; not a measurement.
{"formula": "Li3Ca2PtO6", "space_group": "C2/m", "property": "band gap", "method": {"name": "HSE06, without phonons or spin–orbit coupling", "program": "dft", "known_error": "In our one test on a magnet of a 4d or 5d metal HSE06's gap was about 2 eV wider than the measured one, and in 44 magnetic insulators of 3d metals it missed by 0.7 eV on average."}, "notes": ["The least direct gap is taken within one spin.", "HSE06 with spin–orbit coupling isn't set up here for magnets.", "Spin–orbit coupling, which is left out, may change this gap.", "Coordinates of k are in the reciprocal axes of the conventional cell.", "The remaining notes are on the crystal's structure and ground state.", "The ground state's two gaps alone don't show whether spin–orbit coupling has inverted the bands.", "Without a U, r²SCAN can turn an insulating oxide or halide with moments into a metal.", "The magnetic orders were compared without spin–orbit coupling, which is strong on Pt, and can change which is lowest.", "r²SCAN can give a metal moments that are too large, or that the real one lacks, and can choose the wrong order."], "caution": "Some of these results are doubtful; see the notes after them.", "values": {"band_gap_eV": 1.08, "gap_type": "indirect", "valence_top_at": "zone-boundary point k = (0.5, 0.5, −0.5)", "conduction_bottom_at": "zone-boundary point k = (0, 1, 0)", "least_direct_gap_eV": 1.14, "least_direct_gap_at": "zone-boundary point k = (0, 1, 0)", "band_gap_with_spin_orbit_eV": null, "sizes_of_the_largest_moments_within_atomic_spheres_μB": {"Pt": 0.41, "O": 0.1}}, "structure": {"cell": {"a": 5.463, "b": 9.943, "c": 5.214, "beta": 107.98}, "sites": [["Li", "2a", 0, 0, 0], ["Li", "4g", 0, 0.377, 0], ["Ca", "4h", 0, 0.1685, 0.5], ["Pt", "2d", 0, 0.5, 0.5], ["O", "4i", 0.265, 0, 0.7391], ["O", "8j", 0.2094, 0.3577, 0.741]], "relaxed_in": "r²SCAN", "starting_structure": "a calculated one from the Alexandria database"}, "ground_state": {"method": "r²SCAN", "program": "dft", "energy_above_hull_meV_per_atom": 39, "band_gap_eV": 0.0, "band_gap_with_spin_orbit_eV": 0.07, "magnetic_order": "ferromagnetic", "kind_of_order_is_decided_in_this_method": false}, "notes_on_the_results": {"notes": ["Both edges belong to the minority spin.", "HSE06 can hold up moments and open a false gap in a compound of a 4d or 5d metal that is really a metal, as many ruthenates and molybdates are.", "The structure was relaxed as a metal's, since r²SCAN leaves it no gap.", "The remaining notes are on the crystal's structure and ground state.", "The magnetic order is undecided, since the lowest states are too close to rank with confidence.", "Spin–orbit coupling takes the ground state's largest spin moment from 0.36 to 0.18 μB."]}, "run_times": {"this_property": ["HSE06 single point with band energies, 2 runs (12 atoms, 5×5×5 k-mesh, spin-polarised): 78 s (bands at 5 k-points) and 87 s (bands at 14 k-points) on 16 vCPUs (Intel Xeon)."]}}